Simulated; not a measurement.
{"what": "Modifying a surface, as before an etch: added Cl, on bare In₀.₅Ga₀.₅As(110)", "coverage": "12 Cl atoms in the cell, which is 8.2 per nm², or 2 for each (1×1) cell of the unreconstructed face", "series": "The coverage changes, through 2, 4, 6, 8, 12, 16, 18 and 24 in the cell.", "method": "Plane-wave PAW DFT in our DFT code, with a smooth cutoff centred on 570 eV, a Γ-centred 3×3 mesh, a dipole correction, and Gaussian smearing of 0.02 eV, extrapolated to zero. Slabs and gases were relaxed in r²SCAN+rVV10. RPBE, rev-vdW-DF2 and HSE06 are single points on the r²SCAN+rVV10 structures and lattice, and of those only rev-vdW-DF2 has dispersion. The cell keeps the untreated lattice, so a modified layer can be strained. Energies have no zero-point, thermal or spin–orbit terms, and none is a barrier. Each slab's energy had a search for lower electronic states, spin-polarised ones included (a lighter one in HSE06). Each gas is the lowest of a few shapes, in each functional's own lowest spin, which needn't be the measured ground state.", "starting_surface": "Ga₁₅In₁₅As₃₀, over 145.8 Å². The slab was cut from the bulk crystal, with 5 atomic layers and a bare, relaxed back. The lowest 2 are held. The alloy is modelled as ordered, with alternate cube planes of In and Ga, so that the two alternate along the face's chains.", "search": "Basin hopping with short anneals, on the learned potentials PET-MAD-XS and PET-MAD-S (1.6), which have no spin, tried 12,838 structures, with the added atoms on the surface, in its bonds and beneath it. From the lowest, 200 more were tried on another learned potential. The surface's own atoms could move, but none was added or lost. A structure didn't count if a molecule had come off, if two like added atoms had bonded, if one lay among the held atoms, or if it stood over 6 Å above the starting top. DFT calculated 20 of them and relaxed 11, with PET-MAD-S choosing the optimiser's steps. The lowest in this cell needn't be the real surface's form, nor one that it can reach.", "known_errors": "This kind's check against measurements passed for structures, and missed for energies and levels. In r²SCAN+rVV10, 25 bond lengths of adatoms on metals, Si and Ge were off by a mean 1.3% (0.03 Å), and the commonest site was right in all 30 layers, though for I on Ni(100) the lowest structure was a rebuilt one, and not the measured overlayer. It overbound H, O, Cl and I on metals by a mean 12% of the bond to the free atom (0.41 eV in 14 cases, against a mark of 8%), and by 28% in the four with a halogen. On those 14, rev-vdW-DF2 erred by 12% and RPBE by 5%. They take the lowest calculated coverage, which can be below the measured one. In r²SCAN+rVV10, eight changes of a work function, ionisation energy or electron affinity were off by a mean 38% (0.51 eV, against a mark of 25%), and 11 of 12 measured signs were right. The largest error was 87% (2.6 eV), for O on diamond, where the search found a rebuilt layer that the real surface needn't have. No binding energy was checked on a semiconductor. Against nine measured enthalpies of reactions among main-group gases, the bare electronic energies were off by a mean 2% (0.16 eV) in r²SCAN+rVV10, 8% in RPBE, 5% in rev-vdW-DF2 and 2% in HSE06. Against four of tungsten's fluorides, which also lack spin–orbit coupling, r²SCAN+rVV10 overbound by a mean 7% (0.9 eV). Removal energies haven't been checked against measurements, and aren't etch rates. They can jump by several eV between coverages, with how well the hole heals. Of about 1,600 whose remaining atoms another calculation also reached, a fifth were over 10% lower with the rest in its lowest known form. RPBE's removal energies can be far below the others'. In one test each on Si, TiN and HfO₂, relaxing the slabs in RPBE at its own volume raised them by 1, 5 and 19% (up to 0.65 eV), which closed under a fifth of that difference. A second search, twice as hard and from another seed, ended over 0.05 eV a cell above or below the first in 3 of 78 plain overlayers, and in 33 of 76 rebuilt layers. Those 33 differed by a median 3% of the mean reaction energy (0.04 eV), and four by over 10%. On the same structures and one k-point, VASP differed from our DFT code by a mean 0.7% in both 173 reaction energies (0.01 eV) and 100 removal energies (0.03 eV). Lower structures can still have been missed. A rebuilt layer's shift of levels depends on the structure that its search ended in, which all the methods share. In 76 such layers a second search moved it by a mean 22% (0.24 eV) in r²SCAN+rVV10, and by up to 2 eV, with a change of sign. It moved 78 plain overlayers' shifts by a mean 4%, and seven of those by 0.05 to 0.5 eV.", "lowest_structure_in_r²SCAN+rVV10": "Back bonds broken in the cell: 13. Added atoms that lie beneath a neighbour: 0. Atoms other than H, N, O, S and halogens that lie over 1.2 Å from the starting places that they best match: 3 As (up to 5.5 Å), 2 Ga (up to 5.1 Å; 1 lifted by over 1.5 Å, and at most 2.4) and 2 In (up to 6.8 Å; 2 lifted by over 1.5 Å, and at most 2.2). New bonds among the surface's own atoms: 6 As–As, 1 As–Ga and 1 As–In.", "reaction_energies_eV (negative is downhill)": [{"reaction": "1/2 Cl₂(g) → Cl(surface)", "mean_from_the_starting_surface": {"r²SCAN+rVV10": -1.83, "RPBE": -1.36, "rev-vdW-DF2": -1.66, "HSE06": -1.57}, "methods_on_its_sign": "they agree", "mean_from_8_to_12_in_the_cell": {"r²SCAN+rVV10": -1.58, "RPBE": -1.06, "rev-vdW-DF2": -1.44, "HSE06": -1.26}}, {"reaction": "Cl(g) → Cl(surface)", "mean_from_the_starting_surface": {"r²SCAN+rVV10": -3.14, "RPBE": -2.66, "rev-vdW-DF2": -3.07, "HSE06": -2.87}, "methods_on_its_sign": "they agree"}, {"reaction": "HCl(g) → Cl(surface) + 1/2 H₂(g)", "mean_from_the_starting_surface": {"r²SCAN+rVV10": -0.87, "RPBE": -0.46, "rev-vdW-DF2": -0.8, "HSE06": -0.59}, "methods_on_its_sign": "they agree"}], "taking_off_an_atom": {"about": "The energy to take one atom of the surface into the gas, alone or with ligands from within 5 Å. PET-MAD-S ranked up to 12 unlike atoms that have enough within that reach, mostly with only their own and the nearest others, and DFT relaxed what the easiest of those left behind. That had no further search, so each value is an upper bound on its reaction's energy in this cell. A lone atom was taken from a modified site. Bonds and moves are net changes, since a like atom can drop into the hole. Only these products were tried.", "from_this_surface": [{"leaves_as": "InCl(g)", "its_unpaired_electrons_in_r²SCAN+rVV10": 0, "energy_eV": {"r²SCAN+rVV10": 1.62, "RPBE": 0.24, "rev-vdW-DF2": 1.09, "HSE06": 1.0}, "methods_on_the_sign": "they agree", "bonds_cut": {"As–In": 1, "In–Cl": 2}, "net_bonds_gained_by_the_rest": {"As–As": 1}, "its_ligands": "It had 1 of its 1 ligand already.", "atoms_tried": 5, "largest_move_of_the_rest_Å": 1.0}, {"leaves_as": "InCl₃(g)", "its_unpaired_electrons_in_r²SCAN+rVV10": 0, "energy_eV": {"r²SCAN+rVV10": 2.67, "RPBE": 0.5, "rev-vdW-DF2": 2.03, "HSE06": 1.59}, "methods_on_the_sign": "they agree", "bonds_cut": {"As–In": 1, "In–Cl": 2}, "net_bonds_gained_by_the_rest": {"As–As": 1, "In–Cl": -2}, "its_ligands": "It had 3 of its 3 ligands already.", "atoms_tried": 4, "largest_move_of_the_rest_Å": 1.78}, {"leaves_as": "GaCl₃(g)", "its_unpaired_electrons_in_r²SCAN+rVV10": 0, "energy_eV": {"r²SCAN+rVV10": 2.29, "RPBE": 0.29, "rev-vdW-DF2": 1.62, "HSE06": 1.4}, "methods_on_the_sign": "they agree", "bonds_cut": {"As–Ga": 3, "In–Cl": 2}, "net_bonds_gained_by_the_rest": {"As–As": 1}, "its_ligands": "It had 1 of its 3 ligands, and took 2 from other atoms.", "atoms_tried": 3, "largest_move_of_the_rest_Å": 2.47}, {"leaves_as": "AsCl₃(g)", "its_unpaired_electrons_in_r²SCAN+rVV10": 0, "energy_eV": {"r²SCAN+rVV10": 3.31, "RPBE": 1.07, "rev-vdW-DF2": 2.38, "HSE06": 2.35}, "methods_on_the_sign": "they agree", "bonds_cut": {"As–As": 2, "As–In": 1, "In–Cl": 6}, "net_bonds_gained_by_the_rest": {"As–As": 1, "In–In": 1, "As–In": 2}, "its_ligands": "It had none of its 3 ligands, and took 3 from other atoms.", "atoms_tried": 7, "largest_move_of_the_rest_Å": 2.51}], "from_the_starting_surface": [{"leaves_as": "In(g)", "its_unpaired_electrons_in_r²SCAN+rVV10": 1, "energy_eV": {"r²SCAN+rVV10": 4.52, "RPBE": 3.35, "rev-vdW-DF2": 3.91, "HSE06": 4.22}, "methods_on_the_sign": "they agree", "bonds_cut": {"As–In": 3}, "net_bonds_gained_by_the_rest": {"As–As": 1}, "atoms_tried": 2, "largest_move_of_the_rest_Å": 1.39}]}, "the_modified_layer": {"about": "All in r²SCAN+rVV10, as means over each group. For the surface's own atoms, two numbers are the values before and after the modification. Bonds are judged by distance. A back bond joins two of the starting surface's atoms, other than H and terminal groups, and counts as broken once it's 25% longer or another atom has gone into it. ICOHP (more negative for a stronger covalent bond, and not a bond energy) and the bond order ICOBI come from our DFT code's own, still provisional projection, and compare only between bonds of the same elements. Bader's charges are left out where their basins are in doubt. Löwdin's depend on the projection, and show only trends.", "added_atoms": [{"atoms": "4 Cl, bonded to 1 Ga", "height_over_those_Å": 1.1, "Bader_charge_e": -0.59, "Löwdin_charge_e": -0.24, "Cl–Ga": {"length_Å": 2.164, "range_Å": [2.14, 2.21], "ICOHP_eV": -6.6, "ICOBI": 0.89}}, {"atoms": "4 Cl, bonded to 2 In", "height_over_those_Å": 1.1, "Bader_charge_e": -0.61, "Löwdin_charge_e": -0.23, "Cl–In": {"length_Å": 2.569, "range_Å": [2.46, 2.65], "ICOHP_eV": -3.47, "ICOBI": 0.5}}, {"atoms": "2 Cl, bonded to 1 Ga and 1 In", "height_over_those_Å": 0.82, "Bader_charge_e": -0.59, "Löwdin_charge_e": -0.15, "Cl–In": {"length_Å": 2.52, "range_Å": [2.48, 2.56], "ICOHP_eV": -3.76, "ICOBI": 0.54}, "Cl–Ga": {"length_Å": 2.344, "ICOHP_eV": -4.36, "ICOBI": 0.57}}, {"atoms": "2 Cl, bonded to 1 In", "height_over_those_Å": 1.93, "Bader_charge_e": -0.59, "Löwdin_charge_e": -0.3, "Cl–In": {"length_Å": 2.356, "range_Å": [2.31, 2.4], "ICOHP_eV": -5.52, "ICOBI": 0.83}}], "lowest_and_highest_added_atom_over_the_starting_top_Å": [-0.66, 3.21], "mean_distance_to_the_nearest_like_added_atom_Å": {"Cl": 3.42}, "the_surface's_atoms": [{"atoms": "1 Ga, bonded to 1 Cl of the added atoms", "rise_Å": 0.64, "Bader_charge_e": [0.67, 1.01], "change_of_Löwdin_charge_e": 0.06, "back_bonds_an_atom": {"before": 3.0, "kept": 3.0}, "kept_back_bonds": {"to": "As", "length_Å": [2.428, 2.486], "ICOHP_eV": [-5.43, -4.58], "ICOBI": [0.952, 0.748]}}, {"atoms": "1 Ga, bonded to 2 Cl of the added atoms", "rise_Å": 0.52, "Bader_charge_e": [0.67, 1.19], "change_of_Löwdin_charge_e": 0.17, "back_bonds_an_atom": {"before": 3.0, "kept": 2.0, "broken": 1.0}, "kept_back_bonds": {"to": "As", "length_Å": [2.429, 2.498], "ICOHP_eV": [-5.36, -4.69], "ICOBI": [0.921, 0.767]}}, {"atoms": "1 lifted Ga, bonded to 3 Cl of the added atoms", "rise_Å": 2.37, "Bader_charge_e": [0.67, 1.37], "change_of_Löwdin_charge_e": 0.31, "back_bonds_an_atom": {"before": 3.0, "kept": 0.0, "broken": 3.0, "new": {"As": 1.0}}}, {"atoms": "3 In, bonded to 1 Cl of the added atoms", "rise_Å": -0.23, "Bader_charge_e": [0.79, 0.97], "change_of_Löwdin_charge_e": 0.13, "back_bonds_an_atom": {"before": 4.0, "kept": 3.0, "broken": 1.0}, "kept_back_bonds": {"to": "As", "length_Å": [2.637, 2.61], "ICOHP_eV": [-4.23, -4.41], "ICOBI": [0.744, 0.779]}}, {"atoms": "1 In, bonded to 3 Cl of the added atoms", "rise_Å": 0.58, "Bader_charge_e": [0.74, 1.26], "change_of_Löwdin_charge_e": 0.16, "back_bonds_an_atom": {"before": 3.0, "kept": 2.0, "broken": 1.0}, "kept_back_bonds": {"to": "As", "length_Å": [2.597, 2.653], "ICOHP_eV": [-4.55, -4.16], "ICOBI": [0.852, 0.747]}}, {"atoms": "2 lifted In, bonded to 3 Cl of the added atoms", "rise_Å": 2.15, "Bader_charge_e": [0.74, 1.34], "change_of_Löwdin_charge_e": 0.28, "back_bonds_an_atom": {"before": 3.0, "kept": 0.5, "broken": 2.5, "new": {"As": 0.5}}, "kept_back_bonds": {"to": "As", "length_Å": [2.603, 2.575], "ICOHP_eV": [-4.68, -4.73], "ICOBI": [0.917, 0.863]}}], "broken_back_bonds_in_the_cell": 13}, "levels_eV": {"about": "The edges are the highest filled and lowest empty levels on the mesh, from the vacuum over the top face. The whole slab's are often states of its untreated back, so the upper half's take only levels with a third or more of their weight above about the starting slab's middle, and can jump by 1 eV or more as a level crosses that share. They are a thin slab's, which may be surface states, and aren't the bulk's ionisation energy or electron affinity.", "edges": {"r²SCAN+rVV10": {"before": {"whole_slab": [-5.14, -4.0], "upper_half": [-5.14, -4.0]}, "after": {"whole_slab": [-6.14, -5.15], "upper_half": [-6.13, -5.15]}}, "HSE06": {"before": {"whole_slab": [-5.28, -3.83]}, "after": {"whole_slab": [-6.33, -5.02]}}}, "rise_of_the_vacuum_level_over_the_held_atoms'_potential": {"r²SCAN+rVV10": 1.15, "RPBE": 1.21, "rev-vdW-DF2": 1.2, "HSE06": 1.23}}, "other_structures": {"others_that_r²SCAN+rVV10_relaxed_to_within_0.01_to_0.2_eV_a_cell": 1, "some_with_other_sites_or_bonds (which needn't be the next lowest)": [{"r²SCAN+rVV10_energy_above_this_one_eV_a_cell": 3.5, "added_atoms": "6 Cl bonded to 1 As; 3 Cl bonded to 1 Ga; 3 Cl bonded to 1 In. Broken bonds of the surface's own: 0."}]}, "structure": {"about": "Relaxed in r²SCAN+rVV10, in Cartesian Å, and without its 36 deepest atoms.", "cell": [[10.16, 0.0, 0.0], [-0.061, 14.347, 0.0], [0.0, 0.0, 28.0]], "added": ["Cl 1.22 1.21 14.18", "Cl 6.39 11.04 14.05", "Cl 8.00 2.82 13.86", "Cl 5.05 14.27 13.21", "Cl 4.33 3.33 12.73", "Cl 9.23 6.97 12.46", "Cl 8.28 13.75 12.40", "Cl 1.26 4.48 12.27", "Cl 1.77 12.02 11.93", "Cl 5.92 5.62 10.85", "Cl 2.58 0.69 10.70", "Cl 9.53 9.41 10.31"], "others": ["Ga 6.45 12.52 12.51", "In 0.04 2.26 12.49", "In 6.35 1.87 12.30", "As 3.98 8.91 11.93", "In 3.40 4.79 10.83", "Ga 3.25 10.96 10.77", "As 6.18 9.28 10.75", "Ga 0.20 7.26 10.65", "As 2.70 7.34 10.53", "As 5.66 11.70 10.38", "As 9.45 1.72 10.09", "As 7.15 2.57 9.95", "As 9.41 13.23 8.82", "As 9.50 5.83 8.80", "Ga 0.17 3.47 8.64", "As 6.09 0.83 8.56", "In 6.90 6.03 8.56", "As 2.66 3.67 8.55", "Ga 7.01 12.88 8.54", "In 3.47 1.19 8.53", "As 2.57 10.48 8.49", "As 5.81 8.43 8.46", "Ga 3.36 8.19 8.32", "In 0.02 10.84 8.29"]}, "run_times": ["r²SCAN+rVV10 relaxation of the starting surface in our DFT code, with other functionals' single points (60 atoms): 1,333 s on 16 vCPUs (Intel Xeon).", "r²SCAN+rVV10 relaxations of a gas in our DFT code, with other functionals' single points, 9 runs (1 to 4 atoms): 29 to 690 s each on 8 vCPUs (AMD EPYC, Intel Xeon).", "relaxations with the treatment undone, on the learned potential PET-MAD-S (1.6): 36 s on 16 vCPUs (Intel Xeon Platinum 8259CL).", "r²SCAN+rVV10 relaxations of the surfaces that products leave behind, in our DFT code, with other functionals' single points (59 atoms): 1,832 s on 16 vCPUs (AMD EPYC).", "HSE06 single points in our DFT code, from r²SCAN+rVV10's states (60 atoms): 88 s on one H200.", "basin hopping on the learned potentials PET-MAD-XS and PET-MAD-S (1.6), 2 runs (72 atoms): 949 to 966 s each on 16 vCPUs (AMD EPYC).", "random changes to structures, with no calculation: 3 s on 4 vCPUs (Intel Xeon).", "relaxations with a learned potential, and not DFT (72 atoms): 14 s on one shared H100.", "r²SCAN+rVV10 relaxations of a coverage's candidates in our DFT code, with other functionals' single points (72 atoms): 9,890 s on 16 vCPUs (Intel Xeon).", "r²SCAN+rVV10 relaxations of the surfaces that products leave behind, in our DFT code, with other functionals' single points (68 atoms): 7,305 s on 32 vCPUs (Intel Xeon).", "HSE06 single points in our DFT code, from r²SCAN+rVV10's states, in which at least one calculation stopped for want of memory (68 atoms): 11,289 s on 32 vCPUs (AMD EPYC 9755).", "a look for atoms to remove, on the learned potential PET-MAD-S (1.6): 34 s on 32 vCPUs (AMD EPYC 9755)."]}